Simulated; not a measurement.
{"material": "amorphous SiO₂/largely crystalline HfO₂ with an oxide layer of 50% Ga and 50% Tc", "family": "dipole layers between amorphous silica and largely crystalline hafnia", "design": {"dopant": "Ga", "codopant": "Tc", "share": 50}, "added_cations_1e14_per_cm2": {"Ga": 3.63, "Tc": 3.63}, "method": "Learned potentials made this structure. NEP89 quenched the two films, and PET-MAD relaxed them, and then, with every mass set to 25 u, melted the middle of the stack at 5000 K, held it at 3200 K for 4.5 ps, cooled it to 1400 K in 9 ps and then to 100 K, and relaxed it. r²SCAN at 500 eV (PAW, Γ point, dipole correction) then relaxed it for up to 12 steps, towards 0.12 eV/Å. Atoms tagged 0 stayed where the potentials put them, and those tagged 2 moved as one body. The undoped stacks' and crystalline oxides' values were calculated beforehand in the DFT code, with the same PAW files. A threshold shift is the vacuum step of a blank, which is the same stack with a layer of HfO₂, less this stack's. In trials with Tc alone, no chain of bonds joined the silica to the hafnia in 8 of 11 cells. The shift of such a cell is that of two separate faces with the oxide between them, and not of a bonded gate stack.", "check_against_measurements": "This method missed its check: for six elements, differences between mean shifts were 0.32 V off, where 0.25 was allowed and predicting no change gives 0.44. That supports a large change's direction, and not its size. The other quantities are unchecked. No measured shift was compared for Ga. No measured shift was compared for Tc.", "limits": "There is no silicon channel, gate metal or fixed charge, and the layer was put at the interface by hand. The potentials have no explicit long-range electrostatics. PET-MAD's energies favour large dipoles more than r²SCAN's do, so it probably exaggerates differences between layers. The slab's free faces can set its gap. The melt's height is fixed by an assumed volume for each oxide, which the added thickness mostly repeats.", "note": "This is one small glass. Its step scatters from glass to glass by 0.6 to 1.2 V, depending on the layer, so only the mean of many is a prediction. A state's shares are as the DFT code divides it among the atoms, and another division would give other shares.", "zero_of_the_shifts": "The blank only adds HfO₂ to HfO₂, which should shift nothing, yet its vacuum step lies 0.26 ± 0.05 V from that of the stack with no layer, for an unknown cause. So the zero of these shifts is unsure by about that much, and those from the blank were mostly more negative than the measured ones. This layer's mean shift is negative from the blank and positive from the stack with no layer, so the calculation doesn't show which way it moves a threshold.", "threshold_shift_of_all_cells_V": {"mean": -0.066, "standard_error": 0.079, "cells": 108, "mean_from_the_stack_with_no_layer": 0.228}, "r2SCAN": {"vacuum_step_hafnia_less_silica_eV": -0.923, "slab_gap_eV": 1.707, "highest_filled_state_shares": {"Si": 0.0, "O": 0.95, "Hf": 0.05, "Ga": 0.0, "Tc": 0.0}, "lowest_empty_state_shares": {"Si": 0.0, "O": 0.49, "Hf": 0.02, "Ga": 0.01, "Tc": 0.48}, "threshold_shift_V": -0.617, "largest_force_left_eV_per_angstrom": 0.333, "dopants": {"Ga": {"effective_coordination_number": 4.0, "oxygen_bond_angstrom": 1.855, "share_of_its_oxygens_on_Si": 0.62, "share_of_its_oxygens_on_Hf": 0.31}, "Tc": {"effective_coordination_number": 3.93, "oxygen_bond_angstrom": 1.71, "share_of_its_oxygens_on_Si": 0.0, "share_of_its_oxygens_on_Hf": 0.44}}, "Si_O_Si_bridges": 42, "oxygens_on_one_Si": 12, "O_O_bonds": 0}, "structure_from_the_learned_potentials": {"cell_angstrom": [10.5, 10.5, 31.0], "elements": "Si O Si O O O O Si Si Si O Si Si O O O O O Si O O O Si Si O O Si O O Si Si O Si O O O O O Si O O Si O O O O O Si Si O O O O Si Si O O O O O O Si Si O O O O Si O Si O O O Hf Hf O Hf Hf O Hf Hf O O O O O O O O O Hf Hf Hf O O O O O O O Hf Hf Hf Hf O O O O Hf O O O Hf O O Hf O O O O O Hf O O O O O Hf O O O O Hf O Hf Hf Hf Hf O O O O O Hf Ga Ga O O O Tc Ga O O O O O O O O O Tc Tc O O Tc O O O Ga O O O", "tags": "1111100100001101100111010101011000010011100001010010110000011100101110112221112112112111112221111212111212121111121222121121221211121111121112211111111111111111111111111111", "positions_angstrom": [[6.529, 6.746, 9.908], [0.283, 8.465, 13.996], [0.174, 3.936, 10.322], [7.441, 6.694, 17.769], [7.016, 0.689, 9.574], [4.228, 0.771, 6.182], [3.615, 0.023, 8.536], [0.781, 6.694, 10.219], [8.544, 1.323, 6.298], [1.654, 8.799, 6.802], [7.317, 7.693, 6.279], [6.32, 3.353, 6.334], [7.831, 4.193, 10.956], [5.24, 2.576, 12.402], [10.498, 6.438, 8.723], [7.174, 5.686, 10.919], [6.793, 3.19, 10.283], [3.289, 8.769, 6.633], [4.272, 9.977, 7.151], [6.916, 8.197, 10.558], [9.11, 4.044, 9.952], [9.416, 6.509, 12.934], [1.027, 1.058, 6.013], [6.164, 2.072, 9.324], [3.034, 5.487, 8.199], [4.651, 1.965, 9.936], [7.544, 6.204, 6.922], [0.274, 7.908, 11.201], [8.376, 9.32, 8.162], [4.125, 2.822, 11.232], [0.417, 7.946, 18.47], [3.107, 3.1, 7.308], [0.102, 6.146, 7.143], [7.594, 2.522, 5.749], [7.888, 10.376, 5.882], [8.314, 1.284, 12.387], [9.104, 5.886, 6.614], [1.35, 9.315, 8.344], [1.36, 1.515, 11.534], [9.523, 0.073, 10.3], [0.548, 5.319, 11.042], [2.081, 4.222, 7.843], [1.308, 1.248, 7.619], [0.946, 4.78, 6.836], [2.177, 1.953, 5.235], [0.298, 2.699, 11.329], [8.712, 1.345, 7.942], [7.024, 8.641, 12.14], [7.343, 9.203, 6.882], [6.665, 4.953, 6.341], [2.771, 2.19, 11.936], [1.139, 9.95, 5.755], [0.429, 0.479, 12.44], [3.56, 5.743, 9.75], [8.544, 0.18, 9.066], [5.803, 9.532, 7.274], [6.145, 2.661, 7.812], [0.892, 7.412, 6.494], [7.179, 6.339, 8.5], [7.99, 4.084, 12.543], [1.232, 3.67, 9.12], [9.392, 0.233, 11.925], [2.012, 0.276, 8.73], [4.918, 3.121, 5.497], [2.406, 6.799, 10.221], [10.025, 1.533, 5.653], [1.705, 0.691, 10.208], [10.04, 7.908, 12.674], [3.766, 4.341, 10.615], [3.613, 2.255, 6.008], [4.931, 6.588, 9.779], [8.81, 9.147, 12.373], [2.071, 9.527, 23.916], [9.077, 7.856, 25.046], [0.338, 5.419, 23.438], [0.242, 8.844, 21.625], [9.071, 2.45, 22.82], [7.202, 5.421, 19.554], [9.087, 4.43, 23.944], [3.684, 4.335, 20.186], [5.411, 8.014, 21.354], [7.328, 6.611, 25.174], [7.314, 8.763, 21.834], [7.364, 3.48, 22.465], [5.575, 1.464, 24.621], [5.169, 4.034, 15.401], [7.314, 0.969, 22.68], [0.286, 6.148, 21.506], [3.797, 10.325, 18.449], [5.74, 1.675, 20.933], [3.818, 0.128, 24.453], [7.319, 0.128, 24.465], [5.575, 7.864, 25.04], [3.436, 8.911, 21.236], [3.837, 3.503, 22.256], [3.553, 1.826, 14.774], [9.732, 7.044, 19.294], [3.83, 9.05, 25.756], [2.574, 5.619, 15.369], [9.078, 1.46, 24.637], [0.298, 0.21, 20.583], [2.357, 5.863, 17.445], [3.968, 0.576, 20.558], [3.838, 5.422, 23.437], [3.655, 6.113, 21.427], [2.077, 1.464, 24.619], [7.23, 1.142, 18.915], [2.066, 6.957, 23.24], [6.493, 5.542, 16.418], [3.889, 0.986, 22.61], [9.136, 1.295, 20.96], [6.371, 1.506, 14.551], [2.001, 2.452, 22.746], [5.588, 4.436, 23.934], [9.056, 1.06, 16.292], [0.317, 0.126, 24.464], [5.568, 6.956, 23.234], [3.827, 6.609, 25.177], [4.251, 5.389, 13.077], [0.323, 9.046, 25.765], [4.252, 9.658, 15.835], [7.345, 0.214, 20.698], [7.317, 9.049, 25.765], [1.775, 3.978, 20.404], [2.087, 4.434, 23.935], [0.328, 6.605, 25.183], [7.721, 6.057, 21.452], [7.343, 5.42, 23.436], [0.285, 3.465, 22.445], [0.835, 2.566, 16.271], [1.082, 10.323, 16.11], [5.576, 9.529, 23.904], [5.947, 2.562, 18.908], [5.16, 1.808, 17.011], [0.207, 5.008, 19.709], [8.989, 7.737, 21.322], [5.634, 2.526, 22.856], [2.074, 7.859, 25.045], [1.02, 9.203, 19.284], [5.548, 9.76, 20.308], [0.378, 0.952, 22.663], [9.08, 6.953, 23.238], [9.071, 9.523, 23.919], [1.927, 7.63, 21.231], [0.321, 8.654, 15.765], [6.515, 1.27, 12.637], [3.862, 4.988, 18.307], [6.806, 7.391, 13.101], [1.247, 7.605, 17.002], [3.78, 6.394, 14.324], [8.024, 8.418, 18.16], [9.668, 8.656, 17.297], [1.685, 6.789, 19.291], [2.013, 1.162, 20.858], [6.206, 9.97, 12.435], [6.721, 4.136, 17.818], [5.91, 7.011, 19.831], [5.107, 6.781, 15.429], [0.836, 4.794, 17.821], [8.553, 9.256, 19.735], [0.14, 1.158, 16.839], [5.042, 2.297, 15.358], [3.968, 2.363, 19.423], [8.895, 4.338, 19.689], [4.641, 9.233, 17.405], [3.106, 7.78, 13.676], [5.809, 4.176, 20.238], [7.735, 5.407, 15.055], [7.812, 5.775, 13.28], [3.986, 7.678, 17.693], [6.409, 9.241, 17.522], [0.174, 1.133, 18.58]]}, "structure_after_r2SCAN": {"cell_angstrom": [10.5, 10.5, 31.0], "elements": "Si O Si O O O O Si Si Si O Si Si O O O O O Si O O O Si Si O O Si O O Si Si O Si O O O O O Si O O Si O O O O O Si Si O O O O Si Si O O O O O O Si Si O O O O Si O Si O O O Hf Hf O Hf Hf O Hf Hf O O O O O O O O O Hf Hf Hf O O O O O O O Hf Hf Hf Hf O O O O Hf O O O Hf O O Hf O O O O O Hf O O O O O Hf O O O O Hf O Hf Hf Hf Hf O O O O O Hf Ga Ga O O O Tc Ga O O O O O O O O O Tc Tc O O Tc O O O Ga O O O", "tags": "1111100100001101100111010101011000010011100001010010110000011100101110112221112112112111112221111212111212121111121222121121221211121111121112211111111111111111111111111111", "positions_angstrom": [[6.5, 6.731, 9.895], [0.318, 8.733, 13.943], [0.134, 3.983, 10.276], [7.068, 6.891, 17.643], [6.984, 0.628, 9.528], [4.228, 0.771, 6.182], [3.615, 0.023, 8.536], [0.774, 6.713, 10.215], [8.544, 1.323, 6.298], [1.654, 8.799, 6.802], [7.317, 7.693, 6.279], [6.32, 3.353, 6.334], [7.842, 4.197, 10.921], [5.199, 2.57, 12.396], [10.498, 6.438, 8.723], [6.994, 5.575, 10.875], [6.91, 3.03, 10.356], [3.289, 8.769, 6.633], [4.272, 9.977, 7.151], [6.975, 8.14, 10.564], [9.086, 4.147, 9.854], [9.632, 6.591, 13.087], [1.027, 1.058, 6.013], [6.185, 2.045, 9.321], [3.034, 5.487, 8.199], [4.665, 1.994, 9.92], [7.544, 6.204, 6.922], [0.286, 7.947, 11.177], [8.376, 9.32, 8.162], [4.115, 2.858, 11.196], [0.051, 8.33, 18.323], [3.107, 3.1, 7.308], [0.102, 6.146, 7.143], [7.594, 2.522, 5.749], [7.888, 10.376, 5.882], [8.258, 1.276, 12.458], [9.104, 5.886, 6.614], [1.35, 9.315, 8.344], [1.316, 1.572, 11.487], [9.494, 0.134, 10.319], [0.516, 5.342, 11.038], [2.081, 4.222, 7.843], [1.308, 1.248, 7.619], [0.946, 4.78, 6.836], [2.177, 1.953, 5.235], [0.214, 2.715, 11.249], [8.712, 1.345, 7.942], [7.103, 8.603, 12.134], [7.343, 9.203, 6.882], [6.665, 4.953, 6.341], [2.716, 2.29, 11.841], [1.139, 9.95, 5.755], [0.402, 0.563, 12.432], [3.565, 5.777, 9.734], [8.544, 0.18, 9.066], [5.803, 9.532, 7.274], [6.145, 2.661, 7.812], [0.892, 7.412, 6.494], [7.179, 6.339, 8.5], [8.189, 4.156, 12.476], [1.243, 3.691, 9.127], [9.368, 0.287, 11.942], [2.012, 0.276, 8.73], [4.918, 3.121, 5.497], [2.396, 6.8, 10.224], [10.025, 1.533, 5.653], [1.684, 0.69, 10.203], [10.12, 8.012, 12.68], [3.822, 4.383, 10.589], [3.613, 2.255, 6.008], [4.9, 6.676, 9.727], [8.831, 9.173, 12.343], [1.603, 9.695, 23.803], [8.609, 8.024, 24.933], [-0.13, 5.587, 23.325], [-0.168, 9.075, 21.432], [8.604, 2.645, 22.726], [6.64, 5.684, 19.443], [8.618, 4.598, 23.83], [3.121, 4.498, 20.051], [5.019, 8.251, 21.271], [6.859, 6.779, 25.061], [6.899, 9.003, 21.752], [6.894, 3.681, 22.341], [5.107, 1.632, 24.507], [5.168, 4.17, 15.066], [6.841, 1.178, 22.574], [-0.191, 6.373, 21.374], [3.462, 10.447, 18.328], [5.26, 1.92, 20.809], [3.35, 0.296, 24.34], [6.851, 0.296, 24.352], [5.106, 8.032, 24.927], [3.005, 9.103, 21.172], [3.337, 3.679, 22.129], [3.322, 2.139, 14.52], [9.332, 7.43, 19.157], [3.361, 9.218, 25.643], [2.416, 6.116, 15.228], [8.609, 1.628, 24.523], [-0.152, 0.512, 20.45], [1.938, 6.265, 17.292], [3.51, 0.789, 20.457], [3.37, 5.591, 23.323], [3.132, 6.256, 21.312], [1.608, 1.632, 24.505], [6.736, 1.386, 18.782], [1.598, 7.125, 23.126], [6.417, 5.659, 16.216], [3.447, 1.164, 22.51], [8.67, 1.557, 20.842], [6.121, 1.444, 14.532], [1.532, 2.626, 22.684], [5.12, 4.604, 23.82], [8.812, 2.195, 16.205], [-0.152, 0.294, 24.35], [5.1, 7.124, 23.121], [3.359, 6.777, 25.064], [3.969, 5.729, 12.91], [-0.145, 9.214, 25.652], [4.005, 9.994, 15.682], [6.89, 0.47, 20.561], [6.849, 9.217, 25.652], [1.197, 4.249, 20.135], [1.618, 4.602, 23.822], [-0.14, 6.773, 25.07], [7.196, 6.314, 21.333], [6.874, 5.588, 23.323], [-0.167, 3.652, 22.344], [0.892, 3.072, 16.303], [0.423, 10.869, 15.953], [5.108, 9.697, 23.791], [5.451, 2.799, 18.774], [4.763, 2.125, 16.814], [-0.305, 5.374, 19.484], [8.568, 7.982, 21.226], [5.166, 2.706, 22.746], [1.605, 8.027, 24.932], [0.49, 9.703, 19.029], [5.1, 10.004, 20.271], [-0.109, 1.143, 22.564], [8.612, 7.121, 23.125], [8.603, 9.691, 23.806], [1.522, 7.81, 21.178], [0.023, 9.085, 15.673], [6.448, 1.206, 12.646], [3.279, 5.237, 18.224], [6.994, 7.343, 13.092], [1.007, 8.125, 16.906], [3.683, 6.763, 14.187], [7.713, 8.576, 18.066], [9.278, 8.857, 17.094], [1.271, 7.23, 19.158], [1.568, 1.422, 20.798], [6.227, 9.898, 12.43], [6.22, 4.371, 17.693], [5.421, 7.313, 19.674], [5.111, 6.956, 15.204], [0.274, 5.38, 17.568], [8.074, 9.514, 19.621], [-0.151, 1.851, 16.76], [4.831, 2.467, 15.132], [3.476, 2.537, 19.264], [8.399, 4.698, 19.515], [4.326, 9.432, 17.23], [3.23, 8.246, 13.572], [5.282, 4.405, 20.097], [7.865, 5.374, 15.092], [8.056, 5.769, 13.339], [3.682, 7.85, 17.347], [6.066, 9.448, 17.426], [-0.201, 1.695, 18.488]]}, "run_times": ["melt and quench of 2 cells with the learned potential PET-MAD, 64 runs (172 atoms): 3,094 to 6,171 s each on 4 vCPUs (AMD EPYC, Intel Xeon).", "r²SCAN relaxation, 128 runs (172 atoms): 133 to 1,219 s each on 16 vCPUs (AMD EPYC, Intel Xeon).", "HSE06 single point, 4 runs (172 atoms): 680 to 1,584 s each on 16 vCPUs (AMD EPYC, Intel Xeon)."]}